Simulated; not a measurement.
{"formula": "Ca2HfSnN4", "space_group": "P2/m", "property": "band gap", "method": {"name": "HSE06, without phonons or spin–orbit coupling, but for the values that name the coupling", "program": "dft", "known_error": "In our tests on 150 semiconductors to which it gave 1 to 4 eV, HSE06 missed the measured gap by 0.3 eV on average, and was up to about 1 eV too narrow in ionic ones."}, "notes": ["The change that spin–orbit coupling makes to the gap is from HSE06 made self-consistent with it.", "Coordinates of k are in the reciprocal axes of the conventional cell."], "values": {"band_gap_eV": 2.26, "gap_type": "indirect", "valence_top_at": "Γ", "conduction_bottom_at": "zone-boundary point k = (0.5, 0.5, −0.5)", "least_direct_gap_eV": 2.41, "least_direct_gap_at": "Γ", "band_gap_with_spin_orbit_eV": 2.22, "least_direct_gap_with_spin_orbit_eV": 2.37}, "structure": {"cell": {"a": 5.728, "b": 3.281, "c": 5.915, "beta": 109.63}, "sites": [["Ca", "1a", 0, 0, 0], ["Ca", "1e", 0.5, 0.5, 0], ["Hf", "1f", 0, 0.5, 0.5], ["Sn", "1g", 0.5, 0, 0.5], ["N", "2m", 0.2302, 0, 0.719], ["N", "2n", 0.2607, 0.5, 0.2854]], "relaxed_in": "r²SCAN", "starting_structure": "a calculated one from the Alexandria database"}, "ground_state": {"method": "r²SCAN", "program": "dft", "energy_above_hull_meV_per_atom": 46, "band_gap_eV": 1.58, "band_gap_with_spin_orbit_eV": 1.55, "magnetic_order": "none"}, "run_times": {"this_property": ["HSE06 single point with band energies, 2 runs (8 atoms): 11 s (45 k-points, bands at 1 k-point) and 17 s (96 k-points, bands at 2 k-points) on 16 vCPUs (AMD EPYC).", "HSE06+SOC single point with band energies (8 atoms, 45 k-points, bands at 1 k-point): 55 s on 16 vCPUs (AMD EPYC).", "Together these used 22 vCPU-minutes."]}}